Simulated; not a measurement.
{"formula": "Sc2TeSe", "space_group": "R3m", "property": "electron–phonon coupling and superconductivity", "method": {"name": "An attempt at harmonic phonons and their coupling to the electrons by linear response in PBEsol, with spin–orbit coupling, and then at the isotropic Eliashberg equations, with an assumed μ* of 0.13, the conventional value (arXiv:cond-mat/9604124), which we take at the phonons' root mean square energy", "program": "dft"}, "notes": ["The second relaxation has no spin–orbit coupling.", "It's in PBEsol since we don't run r²SCAN's linear response with spin–orbit coupling."], "caution": "Some of these results are doubtful; see the notes after them.", "structure": {"cell": {"a": 3.899, "c": 20.664}, "sites": [["Sc", "3a", 0, 0, 0], ["Sc", "3a", 0, 0, 0.1879], ["Te", "3a", 0, 0, 0.4258], ["Se", "3a", 0, 0, 0.5966]], "relaxed_in": "r²SCAN", "starting_structure": "a calculated one from the Alexandria database"}, "values": {"electron_phonon_coupling_lambda": null, "superconducting_temperature_K": null}, "ground_state": {"method": "r²SCAN", "program": "dft", "energy_above_hull_meV_per_atom": 43, "magnetic_order": "none"}, "notes_on_the_results": {"notes": ["No value is given. It is a semimetal or a poor metal, with a plasma energy of 1.0 eV in PBEsol, whose few carriers depend too much on the functional and the mesh.", "The run's numbers follow all the same. They may be far off.", "The DFT code relaxed the crystal again in PBEsol, where its volume is 4.0% smaller. Linear response gave its harmonic phonons and their coupling to the electrons, with spin–orbit coupling, on a mesh that stands for a supercell 11 Å wide. The electrons' smearing of 0.4 eV, with which the phonons were calculated, can hide a weak charge-density wave. For the sums over the Fermi surface, the phonons and their coupling were interpolated onto a much denser mesh.", "Coupling: λ = 0.06, with 0.10 states per eV per atom at PBEsol's Fermi level. The density of states is averaged over much less than 0.1 eV, and a mean over that range differs from it. The phonons that couple have a logarithmic mean of 17.9 meV and a root mean square of 21.9 meV, so λ⟨ω²⟩ = 27 meV². That product goes inversely as the mass of the atoms that move, so it weighs light atoms most, and compares the strength of scattering only between crystals of like masses. The highest phonon is 32.6 meV.", "Phonons under 23.9 meV give half of λ. By wavevector, the 15% of the zone that couples most strongly gives half. The three lowest of the 12 branches give 28%. By the atoms that move, Sc gives 0.03, Te gives 0.01 and Se gives 0.01.", "Transition: the isotropic Eliashberg equations give none down to 0.1 K with an assumed repulsion of μ* = 0.13, or even 0.10.", "The coupling makes the electrons 1 + λ = 1.06 times as heavy, and with that their heat capacity over the temperature is γ = 0.99 mJ/(mol K²) per formula unit. The bands alone give a plasma energy of E = 1.0 eV and a Fermi speed of v = 0.28 × 10⁶ m/s, in the mean over directions. With no isotropic transition, no gap, penetration depth or coherence length is given.", "With an eighth of the points on the mesh for the Fermi surface, λ comes out 1% lower. The full mesh's density of states is within 3% of the converged one. The phonons' own mesh wasn't refined. At q = (0, 0, 1.5) and q = (0.5, 0, 0.5) in the reciprocal axes of the cell that is given, where a distortion would double the primitive cell, the phonons are merely interpolated, so an instability there could be missed.", "The remaining notes are on the crystal's structure and ground state.", "The crystal lies 43 meV per atom above another structure of this formula, one built by analogy with a form of Sc₂CTe, in space group P6_3/mmc.", "The ground state's bands, in r²SCAN, touch or overlap only slightly, and that functional can close a real gap."], "on_the_method": {"known_error": "In our tests on 11 heavy superconductors it gave 0.4 to 3.4 times the measured transition temperatures, and typically 0.8 times. Those runs had passed the checks that this one failed."}}, "run_times": {"this_property": ["PBEsol single point (4 atoms, 108 k-points): 5 s on 4 vCPUs (AMD EPYC).", "PBEsol relaxation (4 atoms, 500 k-points, 6 steps): 12 s on 4 vCPUs (AMD EPYC).", "PBEsol relaxation (4 atoms, 2,916 k-points, 4 steps): 19 s on 16 vCPUs (AMD EPYC).", "PBEsol+SOC DFPT electron–phonon coupling with its ground state, Boltzmann resistivity and Eliashberg equations (4 atoms, 432 k-points, 16-point q-mesh, 8,192-point fine k- and q-mesh): 24 min on 60 vCPUs (Intel Xeon).", "Together these used 24 vCPU-hours."]}}